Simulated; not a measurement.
{"formula": "Na6GeI8", "space_group": "Fm-3m", "property": "electric field gradients and quadrupole couplings", "method": {"name": "r²SCAN+rVV10", "program": "dft", "known_error": "In our tests on 74 crystals, 83 quadrupole couplings of various elements lay typically 10% from the measured ones, and within 25% four times in five, though small ones can be far off."}, "notes": ["The gradients are for atoms at rest. Vzz is the tensor's principal value of largest size. A coupling is the size of eQVzz/h, for the isotope's tabulated quadrupole moment Q (Stone, IAEA, INDC(NDS)-0833, 2021). A site's number counts its element's sites in the structure's order.", "Spin–orbit coupling is left out, which can move the gradients at and beside I. In our tests it moved some heavy elements' by next to nothing, and Bi's in Bi₂Se₃ by over half.", "The remaining notes are on the crystal's structure and ground state.", "The gap of a halide in r²SCAN+rVV10 is typically 25 to 35% too narrow, by our tests."], "structure": {"cell": {"a": 12.7}, "sites": [["Na", "24d", 0, 0.25, 0.25], ["Ge", "4a", 0, 0, 0], ["I", "8c", 0.25, 0.25, 0.25], ["I", "24e", 0.2397, 0, 0]], "relaxed_in": "r²SCAN+rVV10", "starting_structure": "a calculated one from the Alexandria database"}, "values": {"sites": {"Na": {"Vzz_1e21_V_per_m2": 0.081, "asymmetry": 0.62, "isotope": "23Na", "quadrupole_coupling_size_MHz": 0.204, "highest_NQR_line_MHz": 0.108}, "Ge": {"Vzz_1e21_V_per_m2": 0.0}, "I1": {"Vzz_1e21_V_per_m2": 0.0}, "I2": {"Vzz_1e21_V_per_m2": 16.4, "asymmetry": 0.0, "Vzz_axis": "along ⟨100⟩ (towards a neighbouring Ge)", "isotope": "127I", "quadrupole_coupling_size_MHz": 273, "highest_NQR_line_MHz": 81.9}}}, "ground_state": {"method": "r²SCAN+rVV10", "program": "dft", "energy_above_hull_meV_per_atom": 7, "magnetic_order": "none"}, "notes_on_the_results": {"notes": ["By Löwdin's projections, I2's p orbital along the axis of Vzz holds 1.72 electrons, and the two across it 1.90 each on average. These counts move charge from anions to cations, so they compare only between sites with like neighbours, and to about 0.03 electron. In our tests an imbalance of under 0.2 electron followed the gradient poorly."]}, "run_times": {"this_property": ["r²SCAN+rVV10 single point with electric field gradients (15 atoms, 5×5×5 k-mesh): 38 s on 4 vCPUs (Intel Xeon).", "r²SCAN+rVV10 single point (15 atoms, 5×5×5 k-mesh): 36 s on 4 vCPUs (Intel Xeon).", "Together these used 4.9 vCPU-minutes."]}}